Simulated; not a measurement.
{"formula": "Mg15ZnO16", "space_group": "P4/mmm", "property": "electric field gradients and quadrupole couplings", "method": {"name": "r²SCAN", "program": "dft", "known_error": "In our tests on 74 crystals, 83 quadrupole couplings of various elements lay typically 10% from the measured ones, and within 25% four times in five, though small ones can be far off."}, "notes": ["The gradients are for atoms at rest. Vzz is the tensor's principal value of largest size. A coupling is the size of eQVzz/h, for the isotope's tabulated quadrupole moment Q (Stone, IAEA, INDC(NDS)-0833, 2021). A site's number counts its element's sites in the structure's order.", "The remaining notes are on the crystal's structure and ground state.", "The gap in r²SCAN is typically 20 to 30% too narrow, by our tests."], "caution": "Some of these results are doubtful; see the notes after them.", "values": {"sites": {"Mg1": {"Vzz_1e21_V_per_m2": -0.021, "asymmetry": 0.0, "isotope": "25Mg", "quadrupole_coupling_size_MHz": 0.102, "highest_NQR_line_MHz": 0.031}, "Mg2": {"Vzz_1e21_V_per_m2": 0.143, "asymmetry": 0.0, "isotope": "25Mg", "quadrupole_coupling_size_MHz": 0.689, "highest_NQR_line_MHz": 0.207}, "Mg3": {"Vzz_1e21_V_per_m2": -0.146, "asymmetry": 0.0, "isotope": "25Mg", "quadrupole_coupling_size_MHz": 0.7, "highest_NQR_line_MHz": 0.21}, "Mg4": {"Vzz_1e21_V_per_m2": 0.144, "asymmetry": 0.31, "isotope": "25Mg", "quadrupole_coupling_size_MHz": 0.695, "highest_NQR_line_MHz": 0.205}, "Mg5": {"Vzz_1e21_V_per_m2": 0.059, "asymmetry": 0.13, "isotope": "25Mg", "quadrupole_coupling_size_MHz": 0.286, "highest_NQR_line_MHz": 0.086}, "Mg6": {"Vzz_1e21_V_per_m2": 0.059, "asymmetry": 0.23, "isotope": "25Mg", "quadrupole_coupling_size_MHz": 0.282, "highest_NQR_line_MHz": 0.084}, "Zn": {"Vzz_1e21_V_per_m2": 0.094, "asymmetry": 0.0, "Vzz_axis": "along c (towards a neighbouring O)", "isotope": "67Zn", "quadrupole_coupling_size_MHz": 0.276, "highest_NQR_line_MHz": 0.083}, "O1": {"Vzz_1e21_V_per_m2": -0.044, "asymmetry": 0.0, "isotope": "17O", "quadrupole_coupling_size_MHz": 0.027, "highest_NQR_line_MHz": 0.008}, "O2": {"Vzz_1e21_V_per_m2": 1.75, "asymmetry": 0.0, "isotope": "17O", "quadrupole_coupling_size_MHz": 1.08, "highest_NQR_line_MHz": 0.325}, "O3": {"Vzz_1e21_V_per_m2": 0.05, "asymmetry": 1.0, "isotope": "17O", "quadrupole_coupling_size_MHz": 0.031, "highest_NQR_line_MHz": 0.008}, "O4": {"Vzz_1e21_V_per_m2": -0.056, "asymmetry": 0.64, "isotope": "17O", "quadrupole_coupling_size_MHz": 0.035, "highest_NQR_line_MHz": 0.01}, "O5": {"Vzz_1e21_V_per_m2": 1.78, "asymmetry": 0.02, "isotope": "17O", "quadrupole_coupling_size_MHz": 1.1, "highest_NQR_line_MHz": 0.331}}}, "structure": {"cell": {"a": 5.952, "c": 8.418}, "sites": [["Mg", "1a", 0, 0, 0], ["Mg", "1b", 0, 0, 0.5], ["Mg", "1c", 0.5, 0.5, 0], ["Mg", "2e", 0, 0.5, 0.5], ["Mg", "2f", 0, 0.5, 0], ["Mg", "8r", 0.25, 0.25, 0.2501], ["Zn", "1d", 0.5, 0.5, 0.5], ["O", "2g", 0, 0, 0.2497], ["O", "2h", 0.5, 0.5, 0.2471], ["O", "4i", 0, 0.5, 0.2504], ["O", "4j", 0.2499, 0.2499, 0], ["O", "4k", 0.2473, 0.2473, 0.5]], "relaxed_in": "r²SCAN", "starting_structure": "a guess, made by putting other elements into another crystal's structure, and relaxing or resizing it with learned potentials"}, "ground_state": {"method": "r²SCAN", "program": "dft", "energy_above_hull_meV_per_atom": 6, "magnetic_order": "none"}, "notes_on_the_results": {"notes": ["Where the asymmetry is near 1, Vzz's sign and axis say little."]}, "run_times": {"this_property": ["r²SCAN single point with electric field gradients (32 atoms, 150 k-points): 17 s on 4 vCPUs (AMD EPYC)."]}}